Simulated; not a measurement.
{"subject": "AlP with Be on 1.56% of the Al sites (3.8×10²⁰ cm⁻³)", "series": ["Dopants on 1.56% of the Al sites of AlP (3.8×10²⁰ cm⁻³)", "Be on Al in AlP"], "host": {"name": "AlP", "space_group": "F-43m", "conventional_vectors_ang": {"a": [5.478, 0.0, 0.0], "b": [0.0, 5.478, 0.0], "c": [0.0, 0.0, 5.478]}, "about": "Its lattice was relaxed beforehand in our DFT code, with r²SCAN.", "conduction_edge_at": "X", "valence_edge_at": "Γ"}, "cell": {"about": "One neutral dopant in a periodic cell with the undoped lattice, so the dopants form an ordered array, all of them substitutional, with no pairs, clusters or compensating defects. It doesn't show whether so much can be dissolved, or how much of it would be active in a real sample. In particular, one neutral dopant can't form a negative DX centre by taking another's electron.", "formula": "Al63P64Be", "nearest_dopants_apart_ang": 15.5, "vectors_ang": [[0.0, 10.957, 10.957], [10.957, 0.0, 10.957], [10.957, 10.957, 0.0]]}, "structure": {"method": "r²SCAN in VASP 6.6.1 (our patched build), on a k-mesh of 3×3×3, through Γ, with our own optimiser. PBEsol first relaxed 6 starts with no symmetry in a cell of 64 atoms: the dopant on its site, with its neighbours moved out or in, with a bond broken in either of two ways, and shaken. r²SCAN then relaxed the lowest few there, each with the symmetry that it nearly had, and the best once more with no symmetry and a bond stretched. The lowest, and up to three others that might be lower at this concentration, were then relaxed in this cell. A form with less symmetry is taken only if it's lower by about 0.03 eV. In r²SCAN, a dopant whose valence differs from the replaced atom's began with a moment, and unless one is given lost it, or was lower without it. A hybrid's own relaxation, which wasn't run, might trap a carrier that this leaves free.", "site": "Al site, beside 4 P", "point_group": "-43m", "keeps_the_site's_symmetry": true, "dopant's_move_ang": 0.0, "bonds_ang": ["P 2.239", "P 2.239", "P 2.239", "P 2.239"], "the_replaced_atom's_bonds_ang": ["P 2.372", "P 2.372", "P 2.372", "P 2.372"], "atoms_near_the_dopant_ang": ["Be 0.000 0.000 0.000", "P 1.293 -1.293 -1.293", "P -1.293 1.293 -1.293", "P -1.293 -1.293 1.293", "P 1.293 1.293 1.293", "Al 2.702 2.702 0.021", "Al -2.702 -2.702 0.021", "Al 2.702 0.021 2.702", "Al -0.021 -2.702 2.702", "Al -2.702 0.021 -2.702", "Al -0.021 2.702 -2.702", "Al 0.021 2.702 2.702", "Al -2.702 -0.021 2.702", "Al -2.702 2.702 -0.021", "Al 0.021 -2.702 -2.702", "Al 2.702 -0.021 -2.702", "Al 2.702 -2.702 -0.021"]}, "lattice_strain": {"method": "r²SCAN in VASP 6.6.1 (our patched build): the doped cell's stress, less the undoped cell's and corrected for the plane waves' cutoff and the forces left on its atoms, over the host's stiffness. This is the strain that would free the cell, to first order, averaged over the dopant's orientations. It includes the free carriers' own effect. The bands below are at the undoped lattice, and the gap's further change is the undoped host's under this strain, in r²SCAN.", "known_error": "Against measured lattices, for 17 dopants in Si, Ge, diamond, GaAs, GaSb and two oxides, the median error in the strain over the dopants' density was 0.25 Å³, or 9%, with every sign right, which passed our check. In those oxides, Nb's in SrTiO₃ was 1% too large, and Sn's in In₂O₃ 37% too small. It has no layered host.", "mean_linear_strain_percent": -0.125, "linear_strain_over_the_dopants'_density_ang3": -3.28, "gap's_further_change_eV": -0.007}, "bands": {"method": "Each method is a self-consistent run in VASP 6.6.1 (our patched build) on the structure above, with a Gaussian smearing of 0.08 eV and no spin–orbit coupling. Our own script unfolds its orbitals by projecting them on the host's Bloch states. A doped cell's band edge is where most of the weight of the host's edge state has gone, so the dopant's own states may lie in the gap beyond it. Where the dopant splits degenerate states, an edge or valley is the mean of those that fold onto one k-point of the cell. Changes are from the same cell with no dopant, and an edge's own shift is against the mean potential at the cores of the host's atoms beyond the dopant's neighbours. A share on an atom is that of the weight within all the atoms' spheres. Carriers count as free where over half of their orbital (or 35%, if that gives a whole number of them) lies on the host's few states nearest the edge, or nearly all on its nearest dozen, and the edge itself holds some. Two filled orbitals that share one such state evenly count as one. The plane waves reach 330 eV, with the PAW files Al_GW, Be_GW and P_GW. The undoped host's Fermi surface for that many carriers comes from fine k-meshes of its primitive cell, in the same method, at 0 K, and gives the rigid bands' values. The unfolded band's shift and slope at 4 pairs of k-points then give the values with the dopant, and those with the same carriers in a uniform background in its place. Those points lie away from the array's Bragg planes, on HSE06's surface for the nearest of 0.5, 1, 2 or 3 carriers in the cell. An ordered array also slows an orbital just by mixing in the host's states that it folds nearby, as a random alloy wouldn't. So the slope is divided by that which the same mixture of up to 14 of the nearest would have in the rigid bands. The Fermi level and the edges keep the array's repulsion between those states, except among nearly level ones, whose mean is taken. The optical mass is ne²/ε₀ωp², with ωp unscreened, so a measured plasma edge lies lower by about √ε∞. It has no enhancement by phonons. None of these functionals has the carriers' dynamical screening, which narrows a real doped crystal's gap, and only the hybrid has part of their exchange. The array folds host states near the valence edge onto each other, and the dopant's self-consistent potential mixes them. The scattering potential is the root-mean-square matrix element between those that first become nearly level, about 0.12 eV from the edge and 0.50 Å⁻¹ apart, times the cell's volume. Where a second band is nearly level at the same wavevector, the mean includes the element with it too, which may be zero by symmetry. In the Born approximation the rate of scattering between them goes as its square. It isn't a mobility, and says nothing of scattering between other states. It's left out where the dopant mixes them strongly with further levels.", "known_error": "The masses missed our check against measured plasma energies: for 10 pairs of host and dopant, HSE06's median error was 32%, and the meta-GGAs' 19 to 34%. In HSE06, Mo in In₂O₃ got no mass, and counts as a miss. P in Ge was within 1%, Sn in In₂O₃ about 10% too light, C in GaAs 45% too heavy, and Nb in SrTiO₃ 65% too light. Two labs' masses for Al in ZnO themselves differ by a factor of 1.8. The rise of the absorption edge, or of the Fermi level over the valence edge, missed our check: for 10 donors in oxides and GaN, HSE06's was always above the measured one, by a median of 0.24 eV, or 82%, and the meta-GGAs' by 0.23 to 0.29 eV. It had the right order in 39 of the 41 pairs of one lab's samples that differ by over 0.05 eV. The gap's narrowing by carriers missed our check: for Si in β-Ga₂O₃ and Zn in GaAs, HSE06 gave only about 12% of that inferred from measurements, and the meta-GGAs about 5%. In our tests on F in ZnO and Al in Si, a cutoff of 620 eV with finer grids moved the meta-GGAs' change of gap, Fermi level and mass by at most 1%. For Al in 54 atoms of Si, a finer k-mesh moved HSE06's by 3%, 1% and under 1%. The array's shape matters. For 147 dopants in two shapes of cell, scaled to one concentration, r²SCAN's change of gap differed by a median of 0.012 eV (28% of it), and for one in ten by over 0.04 eV, or more than its own size. Between two shapes of cell, for 120 donors and acceptors in r²SCAN, the dopant's effect on the Fermi level differed by a median of 0.006 eV (2% of its depth), and for one in ten by over 0.04 eV (9%). Its effect on the mass differed by under 4% of the mass for nine in ten.", "HSE06, a screened hybrid": {"k_mesh": "2×2×2, through Γ", "spin": "It was run without spin.", "outcome": "Each dopant gives 1 free hole to the host's valence band, or 3.8×10²⁰ cm⁻³.", "undoped_gap_eV": 2.286, "gap_change_eV": -0.037, "conduction_edge": {"shift_eV": 0.039, "weight_kept_percent": 100, "on_the_dopant_percent": 0.4}, "valence_edge": {"shift_eV": 0.075, "weight_kept_percent": 95, "on_the_dopant_percent": 0.8}, "free_holes": {"with_the_dopant": {"fermi_level_below_the_valence_edge_eV": 0.086, "fermi_level_below_the_conduction_edge_eV": 2.335, "optical_mass_in_electron_masses": 0.605, "unscreened_plasma_energy_eV": 0.931}, "undoped_in_a_uniform_background": {"gap_change_eV": 0.001, "fermi_level_below_the_valence_edge_eV": 0.086, "optical_mass_in_electron_masses": 0.587, "unscreened_plasma_energy_eV": 0.945}, "undoped_with_rigid_bands": {"fermi_level_below_the_valence_edge_eV": 0.083, "optical_mass_in_electron_masses": 0.591, "unscreened_plasma_energy_eV": 0.942, "states_at_the_fermi_level_per_eV_cm3": 6.6e+21}}, "band_at_the_fermi_surface": {"slope_over_the_undoped_band's": 0.98, "at_each_pair_of_k_points": [0.98, 0.98, 0.97, 0.97], "with_only_the_seven_nearest_put_down_to_the_array": 0.98, "with_the_array's_own_slowing": 0.93, "weight_kept_percent": 93, "on_the_dopant_percent": 1.0, "mostly_in_its_shell": "p", "on_the_replaced_atom_when_undoped_percent": 0.3}, "scattering_potential_for_holes_eV_ang3": 33.0}, "r²SCAN, a meta-GGA": {"k_mesh": "5×5×5, through Γ", "spin": "It was run without spin.", "outcome": "Each dopant gives 1 free hole to the host's valence band, or 3.8×10²⁰ cm⁻³.", "undoped_gap_eV": 1.933, "gap_change_eV": -0.023, "conduction_edge": {"shift_eV": 0.039, "weight_kept_percent": 100, "on_the_dopant_percent": 0.3}, "valence_edge": {"shift_eV": 0.061, "weight_kept_percent": 95, "on_the_dopant_percent": 0.8}, "free_holes": {"with_the_dopant": {"fermi_level_below_the_valence_edge_eV": 0.08, "fermi_level_below_the_conduction_edge_eV": 1.991, "optical_mass_in_electron_masses": 0.634, "unscreened_plasma_energy_eV": 0.909}, "undoped_in_a_uniform_background": {"gap_change_eV": 0.013, "fermi_level_below_the_valence_edge_eV": 0.08, "optical_mass_in_electron_masses": 0.615, "unscreened_plasma_energy_eV": 0.923}, "undoped_with_rigid_bands": {"fermi_level_below_the_valence_edge_eV": 0.08, "optical_mass_in_electron_masses": 0.614, "unscreened_plasma_energy_eV": 0.924, "states_at_the_fermi_level_per_eV_cm3": 6.9e+21}, "rigid_bands'_change_with_spin_orbit_coupling": {"fermi_level's_depth_eV": 0.019, "optical_mass_percent": 9}}, "band_at_the_fermi_surface": {"slope_over_the_undoped_band's": 0.97, "at_each_pair_of_k_points": [0.97, 0.97, 0.97, 0.97], "with_only_the_seven_nearest_put_down_to_the_array": 0.97, "with_the_array's_own_slowing": 0.93, "weight_kept_percent": 93, "on_the_dopant_percent": 0.9, "mostly_in_its_shell": "p", "on_the_replaced_atom_when_undoped_percent": 0.3}, "scattering_potential_for_holes_eV_ang3": 31.0}, "TASK, a meta-GGA made for band gaps": {"k_mesh": "5×5×5, through Γ", "spin": "It was run without spin.", "outcome": "Each dopant gives 1 free hole to the host's valence band, or 3.8×10²⁰ cm⁻³.", "undoped_gap_eV": 2.491, "gap_change_eV": -0.029, "conduction_edge": {"shift_eV": 0.042, "weight_kept_percent": 100, "on_the_dopant_percent": 0.3}, "valence_edge": {"shift_eV": 0.071, "weight_kept_percent": 94, "on_the_dopant_percent": 0.8}, "free_holes": {"with_the_dopant": {"fermi_level_below_the_valence_edge_eV": 0.082, "fermi_level_below_the_conduction_edge_eV": 2.544, "optical_mass_in_electron_masses": 0.631, "unscreened_plasma_energy_eV": 0.911}, "undoped_in_a_uniform_background": {"gap_change_eV": 0.015, "fermi_level_below_the_valence_edge_eV": 0.082, "optical_mass_in_electron_masses": 0.607, "unscreened_plasma_energy_eV": 0.929}, "undoped_with_rigid_bands": {"fermi_level_below_the_valence_edge_eV": 0.082, "optical_mass_in_electron_masses": 0.606, "unscreened_plasma_energy_eV": 0.93, "states_at_the_fermi_level_per_eV_cm3": 6.8e+21}}, "band_at_the_fermi_surface": {"slope_over_the_undoped_band's": 0.96, "at_each_pair_of_k_points": [0.96, 0.96, 0.96, 0.96], "with_only_the_seven_nearest_put_down_to_the_array": 0.96, "with_the_array's_own_slowing": 0.91, "weight_kept_percent": 92, "on_the_dopant_percent": 0.9, "mostly_in_its_shell": "p", "on_the_replaced_atom_when_undoped_percent": 0.2}, "scattering_potential_for_holes_eV_ang3": 33.0}, "LAK, a meta-GGA made for gaps and bonding": {"k_mesh": "5×5×5, through Γ", "spin": "It was run without spin.", "outcome": "Each dopant gives 1 free hole to the host's valence band, or 3.8×10²⁰ cm⁻³.", "undoped_gap_eV": 2.399, "gap_change_eV": -0.027, "conduction_edge": {"shift_eV": 0.038, "weight_kept_percent": 100, "on_the_dopant_percent": 0.3}, "valence_edge": {"shift_eV": 0.065, "weight_kept_percent": 94, "on_the_dopant_percent": 1.0}, "free_holes": {"with_the_dopant": {"fermi_level_below_the_valence_edge_eV": 0.079, "fermi_level_below_the_conduction_edge_eV": 2.451, "optical_mass_in_electron_masses": 0.674, "unscreened_plasma_energy_eV": 0.882}, "undoped_in_a_uniform_background": {"gap_change_eV": 0.013, "fermi_level_below_the_valence_edge_eV": 0.08, "optical_mass_in_electron_masses": 0.648, "unscreened_plasma_energy_eV": 0.899}, "undoped_with_rigid_bands": {"fermi_level_below_the_valence_edge_eV": 0.08, "optical_mass_in_electron_masses": 0.647, "unscreened_plasma_energy_eV": 0.9, "states_at_the_fermi_level_per_eV_cm3": 7e+21}}, "band_at_the_fermi_surface": {"slope_over_the_undoped_band's": 0.96, "at_each_pair_of_k_points": [0.96, 0.96, 0.96, 0.96], "with_only_the_seven_nearest_put_down_to_the_array": 0.96, "with_the_array's_own_slowing": 0.91, "weight_kept_percent": 91, "on_the_dopant_percent": 1.1, "mostly_in_its_shell": "p", "on_the_replaced_atom_when_undoped_percent": 0.3}, "scattering_potential_for_holes_eV_ang3": 32.0}, "agreement": "The methods agree on the number of free carriers. At the undoped lattice the gap narrows in HSE06, r²SCAN, TASK and LAK. Against the rigid bands', the optical mass changes by no more than 8% in HSE06, r²SCAN, TASK and LAK."}, "run_times": ["PBEsol relaxation of a doped cell in VASP, 6 runs (64 atoms): 132 to 297 s each on 8 vCPUs (AMD EPYC, Intel Xeon).", "r²SCAN relaxation of a doped cell in VASP (64 atoms): 372 s on 16 vCPUs (Intel Xeon).", "r²SCAN relaxation of a doped cell in VASP, 2 runs (64 to 128 atoms): 779 to 893 s each on 32 vCPUs (AMD EPYC, Intel Xeon).", "r²SCAN bands of the doped cell in VASP (128 atoms): 1,422 s on 32 vCPUs (AMD EPYC).", "r²SCAN stress of the doped cell in VASP (128 atoms): 1,843 s on 32 vCPUs (Intel Xeon).", "r²SCAN stress of the undoped cell in VASP (128 atoms): 2,058 s on 32 vCPUs (AMD EPYC).", "r²SCAN bands of the undoped cell in VASP (128 atoms): 2,146 s on 32 vCPUs (AMD EPYC).", "r²SCAN bands of the undoped cell with carriers in a uniform background in VASP (128 atoms): 1,413 s on 32 vCPUs (Intel Xeon).", "TASK bands of the doped cell in VASP (128 atoms): 1,712 s on 32 vCPUs (AMD EPYC).", "TASK bands of the undoped cell in VASP (128 atoms): 2,182 s on 32 vCPUs (AMD EPYC).", "TASK bands of the undoped cell with carriers in a uniform background in VASP (128 atoms): 1,658 s on 32 vCPUs (AMD EPYC).", "LAK bands of the doped cell in VASP (128 atoms): 1,946 s on 32 vCPUs (AMD EPYC).", "LAK bands of the undoped cell in VASP (128 atoms): 1,418 s on 32 vCPUs (Intel Xeon).", "LAK bands of the undoped cell with carriers in a uniform background in VASP (128 atoms): 1,715 s on 32 vCPUs (AMD EPYC).", "HSE06 bands of the doped cell in VASP (128 atoms): 13,101 s on 32 vCPUs (Intel Xeon).", "HSE06 bands of the undoped cell in VASP (128 atoms): 12,298 s on 32 vCPUs (AMD EPYC).", "HSE06 bands of the undoped cell with carriers in a uniform background in VASP (128 atoms): 9,970 s on 32 vCPUs (Intel Xeon)."]}